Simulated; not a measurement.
{"formula": "Mg6GaSn", "space_group": "P4/mmm", "property": "electric field gradients and quadrupole couplings", "method": {"name": "r²SCAN", "program": "dft", "known_error": "In our tests on 74 crystals, 83 quadrupole couplings of various elements lay typically 10% from the measured ones, and within 25% four times in five, though small ones can be far off."}, "notes": ["The gradients are for atoms at rest. Vzz is the tensor's principal value of largest size. A coupling is the size of eQVzz/h, for the isotope's tabulated quadrupole moment Q (Stone, IAEA, INDC(NDS)-0833, 2021). A site's number counts its element's sites in the structure's order.", "Spin–orbit coupling is left out, which can move the gradients at and beside Sn. In our tests it moved some heavy elements' by next to nothing, and Bi's in Bi₂Se₃ by over half."], "caution": "Some of these results are doubtful; see the notes after them.", "structure": {"cell": {"a": 4.39, "c": 8.792}, "sites": [["Mg", "1a", 0, 0, 0], ["Mg", "1b", 0, 0, 0.5], ["Mg", "4i", 0, 0.5, 0.2399], ["Ga", "1c", 0.5, 0.5, 0], ["Sn", "1d", 0.5, 0.5, 0.5]], "relaxed_in": "r²SCAN", "starting_structure": "a calculated one from the Alexandria database"}, "values": {"sites": {"Mg1": {"Vzz_1e21_V_per_m2": -0.22, "asymmetry": 0.0, "isotope": "25Mg", "quadrupole_coupling_size_MHz": 1.06, "highest_NQR_line_MHz": 0.319}, "Mg2": {"Vzz_1e21_V_per_m2": -0.16, "asymmetry": 0.0, "isotope": "25Mg", "quadrupole_coupling_size_MHz": 0.774, "highest_NQR_line_MHz": 0.232}, "Mg3": {"Vzz_1e21_V_per_m2": -0.24, "asymmetry": 0.13, "isotope": "25Mg", "quadrupole_coupling_size_MHz": 1.14, "highest_NQR_line_MHz": 0.341}, "Ga": {"Vzz_1e21_V_per_m2": -1.03, "asymmetry": 0.0, "Vzz_axis": "along c", "isotope": "69Ga", "quadrupole_coupling_size_MHz": 4.26, "highest_NQR_line_MHz": 2.13}, "Sn": {"Vzz_1e21_V_per_m2": 3.13, "asymmetry": 0.0}}}, "ground_state": {"method": "r²SCAN", "program": "dft", "energy_above_hull_meV_per_atom": 48, "magnetic_order": "none"}, "notes_on_the_results": {"notes": ["At Ga, a coarser mesh of k-points changes the gradient by 10%.", "By Löwdin's projections, Ga's p orbital along the axis of Vzz holds 1.22 electrons, and the two across it 1.19 each on average. These counts move charge from anions to cations, so they compare only between sites with like neighbours, and to about 0.03 electron. In our tests an imbalance of under 0.2 electron followed the gradient poorly.", "At Mg1, Mg2, Mg3 and Sn, a coarser mesh of k-points may change the gradient by up to a quarter, or by 0.04 × 10²¹ V/m² where it is small."]}, "run_times": {"this_property": ["r²SCAN single point with electric field gradients (8 atoms, 2,366 k-points): 11 s on 16 vCPUs (AMD EPYC).", "r²SCAN single point with electric field gradients (8 atoms, 1,000 k-points): 18 s on 4 vCPUs (AMD EPYC).", "r²SCAN single point (8 atoms, 512 k-points): 14 s on 4 vCPUs (AMD EPYC).", "Together these used 5.1 vCPU-minutes."]}}